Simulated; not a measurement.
{"formula": "PbPa2NpO8", "space_group": "I-4m2", "property": "relaxed structure and formation energy", "method": {"name": "r²SCAN", "program": "dft", "known_error": "On compounds of Pa to Cm in our tests, with or without rVV10, it missed over 50 measured formation enthalpies by 0.07 to 0.08 eV per atom and 147 volumes by 2.2% on average."}, "notes": ["A learned potential took the relaxation's first steps, and DFT finished it. No distortion of lower symmetry was looked for, except any that an order of spins or orbitals brings, so the crystal may be unstable against one.", "The values with spin–orbit coupling rest on a further run, with no atom moved and the spins started along c. All the others leave it out. With Pa to Cm we haven't tested the coupling's effect on the formation energy against measurement, and it can differ much between functionals and between programs.", "The hull is built from a list of measured and predicted phases of these elements, in the same method. Most of those were relaxed by a learned potential and then loosely by DFT, which in a few left the potential's cell as it was.", "In our tests the cohesive energies of Th to Cm missed by up to 1 eV per atom.", "Without spin–orbit coupling, which lowers free atoms of Tl, Pb, Bi and Po, the cohesive energy is too high.", "A label such as Pa1 counts that element's sites, in the structure's order.", "The formation energy is relative to fcc Pb, tetragonal Pa, α-Np and O₂ molecules.", "Our list of phases has no other structure of this formula, so none was compared.", "Few compounds of Pa have been made, so a missing competing phase is likelier than usual.", "A partly filled 5f shell has several states in r²SCAN, and a calculation can end in one that is up to 0.1 eV per atom above the lowest, with another gap and another ranking of the magnetic orders.", "The moments on neptunium are the spins alone, without the orbital moment, which opposes the spin and is usually as large or larger. The real moments on neptunium, and their order, may be quite different, or they may vanish.", "Protactinium and neptunium have no stable isotopes, so this crystal is radioactive.", "r²SCAN can choose the wrong magnetic order, or give one to a crystal that really has none."], "caution": "Some of these results are doubtful; see the notes after them.", "structure": {"cell": {"a": 5.496, "c": 10.858}, "sites": [["Pb", "2a", 0, 0, 0], ["Pa", "2b", 0, 0, 0.5], ["Pa", "2c", 0, 0.5, 0.25], ["Np", "2d", 0, 0.5, 0.75], ["O", "16j", 0.2302, 0.2378, 0.3694]], "relaxed_in": "r²SCAN", "before_relaxation": {"source": "a calculated one from the Alexandria database", "space_group": "I-4m2", "cell": {"a": 5.518, "c": 10.918}, "sites": [["Pb", "2a", 0, 0, 0], ["Pa", "2b", 0, 0, 0.5], ["Pa", "2c", 0, 0.5, 0.25], ["Np", "2d", 0, 0.5, 0.75], ["O", "16j", 0.2308, 0.2371, 0.3691]]}}, "values": {"formation_energy_eV_per_atom": -3.38, "energy_above_hull_meV_per_atom": 29, "cohesive_energy_eV_per_atom": 6.93, "band_gap_eV": 0.8, "gap_is_direct": false, "least_direct_gap_eV": 0.97, "density_g_per_cm3": 10.47, "volume_Å3_per_atom": 13.67, "magnetic_order": "ferromagnetic", "kind_of_order_is_decided_in_this_method": false, "net_moment_μB_per_formula_unit": 3.0, "formation_energy_with_spin_orbit_eV_per_atom": -3.363, "band_gap_with_spin_orbit_eV": 0.74, "dimensions_of_bonding": 3, "is_polar": false, "nearest_neighbours_Å": {"Pa–O": 2.31, "Np–O": 2.36, "Pb–O": 2.51}, "neighbours": {"Pb": "8 O at 2.51 Å [PbO₈ cube]", "Pa1": "8 O at 2.31 Å [PaO₈ cube]", "Pa2": "8 O at 2.31 Å [PaO₈ cube]", "Np": "8 O at 2.36 Å [NpO₈ cube]", "O": "2 Pa at 2.31 Å, 1 Np at 2.36 Å and 1 Pb at 2.51 Å"}, "shortest_distances_of_other_pairs_Å": {"Pb–Pa": 3.86, "Pb–Np": 3.86, "Pa–Pa": 3.86, "Pa–Np": 3.86}, "lowest_mixture_of_other_formulas": [{"formula": "PbPa2O6", "space_group": "P-3m1", "share_of_atoms": 0.75, "formation_energy_eV_per_atom": -3.316, "structure_is_by_analogy": true}, {"formula": "NpO2", "space_group": "Fm-3m", "share_of_atoms": 0.25, "formation_energy_eV_per_atom": -3.689, "structure_is_from": "the Materials Project"}], "energy_above_that_mixture_meV_per_atom": 29}, "notes_on_the_results": {"notes": ["Another state ties with parallel spins, which are shown by convention.", "The lowest orders that were compared lie within 1 meV per magnetic atom of each other, so in this method the crystal would order only below about 10 K, if at all, unless other pairs of spins couple more strongly.", "Through its 8 O, Pb shares edges with 8 Pa and 4 Np. Through its 8 O, each Pa shares edges with 4 Pb, 4 Pa and 4 Np. Through its 8 O, Np shares edges with 4 Pb and 8 Pa.", "The magnetic order is undecided, since the lowest states are too close to rank with confidence.", "The gap depends on the order: in r²SCAN and on the same k-points, another state, with opposed spins and no net moment, has a gap that is 0.16 eV wider.", "The band gap is indirect, from the zone-boundary point k = (0.5, 0.5, 0.5) to Γ. Both edges of the gap belong to the majority spin. The least direct gap within one spin lies at the zone-boundary point k = (0.5, 0.5, 0.5). r²SCAN puts the filled 5f levels of neptunium too high and the empty ones too low, so the real gap may be much wider than r²SCAN's, as it was by 1.5 to 2 eV in our tests of three dioxides. Here k is in the reciprocal axes of the conventional cell.", "Spin–orbit coupling changes the gap by at most a third, and on average narrows the direct gaps by under a third of the least one, so the bands are taken not to be inverted by it."]}, "run_times": {"relaxation_and_ground_state": ["The learned potential PET-OMat, first guess at the structure, which DFT may not use (12 atoms): 7 s on 4 vCPUs (Intel Xeon).", "r²SCAN single point, 7 runs: from 31 s (12 atoms, 75 k-points, spin-polarised) to 2.5 min (24 atoms, 64 k-points, spin-polarised, light settings) on 4 vCPUs (Intel Xeon), summing to 8.1 min.", "r²SCAN single point, 3 runs (24 atoms, spin-polarised): from 44 s to 75 s (both of those: 64 k-points, light settings) on 16 vCPUs (Intel Xeon), summing to 3.0 min.", "r²SCAN relaxation (12 atoms, 147 k-points, spin-polarised, 6 steps): 36 s on 16 vCPUs (AMD EPYC).", "r²SCAN single point with band energies (12 atoms, 256 k-points, bands at 90 k-points, spin-polarised): 51 s on 16 vCPUs (Intel Xeon).", "r²SCAN single point with band energies, 2 runs (12 atoms, spin-polarised): 52 s (75 k-points, bands at 11 k-points) and 97 s (256 k-points, bands at 6 k-points) on 4 vCPUs (Intel Xeon).", "r²SCAN+SOC single point with band energies, 2 runs (12 atoms, 75 k-points): 49 s (bands at 11 k-points) and 2.2 min (with a search for the band edges over many further k-points) on 16 vCPUs (Intel Xeon).", "Together these used 2.7 vCPU-hours."]}}